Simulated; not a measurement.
{"formula": "Ca2RhPt3Sn4", "space_group": "P-4m2", "property": "Bader charges", "method": {"name": "r²SCAN, with Bader's analysis of the density", "program": "our DFT code", "known_error": "In our tests on over 100 crystals, our DFT code's and VASP's mean charges of an element differed by 0.01 e in the median, and by about 0.3 e at most, in perchlorates, where our DFT code's match a calculation with all the electrons."}, "notes": ["Sites are numbered by element in the order of the structure's list, and are given only where an element's atoms differ by 0.05 e or more.", "A Bader charge is not an oxidation state: in a salt it's usually smaller, and in an alloy it also counts how the atoms share the space.", "Our own script averages the atoms' charges, and gives any maximum of the density on a bond between two like atoms of a non-metal or metalloid to those atoms.", "Electrons between the atoms, as in an electride, count as an atom's unless the density has a maximum there.", "The values leave out spin–orbit coupling."], "structure": {"cell": {"a": 4.416, "c": 11.196}, "sites": [["Ca", "2g", 0, 0.5, 0.2462], ["Rh", "1a", 0, 0, 0], ["Pt", "1b", 0.5, 0.5, 0], ["Pt", "2g", 0, 0.5, 0.637], ["Sn", "1c", 0.5, 0.5, 0.5], ["Sn", "1d", 0, 0, 0.5], ["Sn", "2g", 0, 0.5, 0.8701]], "relaxed_in": "r²SCAN", "starting_structure": "a calculated one from the Alexandria database"}, "values": {"mean_charges_e": {"Ca": 1.47, "Rh": -0.66, "Pt": -1.39, "Sn": 0.48}, "charges_of_unlike_sites_e": {"Pt1": -1.1, "Pt2": -1.54, "Sn1": 0.55, "Sn2": 0.55, "Sn3": 0.4}, "mean_basin_volumes_Å3": {"Ca": 14.7, "Rh": 22.2, "Pt": 27.6, "Sn": 21.0}}, "ground_state": {"method": "r²SCAN", "program": "our DFT code", "energy_above_hull_meV_per_atom": 55, "magnetic_order": "none"}, "repeats": [{"of": "Bader's analysis", "report": ["The program critic2 divided VASP's r²SCAN density of our DFT code's structure among the atoms by Bader's method.", "Bader charges, in e, as each element's mean: Ca +1.46, Rh −0.67, Pt −1.39 and Sn +0.48.", "Where an element's atoms differ, their charges by site are: Pt1 −1.10, Pt2 −1.54, Sn1 +0.55, Sn2 +0.55 and Sn3 +0.42."]}], "run_times": {"this_property": ["Our DFT code, r²SCAN single point with Bader charges (10 atoms, 384 k-points): 38 s on 4 vCPUs (AMD EPYC)."]}}